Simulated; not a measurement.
{"formula": "KLaTi2O6", "space_group": "C2/c", "property": "band gap", "method": {"name": "HSE06, without phonons or spin–orbit coupling, but for the values that name the coupling", "program": "dft"}, "notes": ["HSE06's band edges were sought on its k-mesh, at points where the ground state's bands lie at or near their edges, and where its own levels pointed to a narrower gap. So a place that symmetry doesn't fix is usually taken from those bands, and is only rough.", "Coordinates of k are in the reciprocal axes of the conventional cell."], "values": {"band_gap_eV": 5.8, "gap_type": "indirect", "valence_top_at": "zone-boundary point k = (0, 1, 0)", "conduction_bottom_at": "near k = (0.18, 0, 0.4)", "least_direct_gap_eV": 5.89, "least_direct_gap_at": "near k = (0.07, 0, 0.4)", "band_gap_with_spin_orbit_eV": 5.8}, "structure": {"cell": {"a": 10.789, "b": 10.371, "c": 6.171, "beta": 106.2}, "sites": [["K", "4e", 0, 0.1879, 0.25], ["La", "4e", 0, 0.6071, 0.25], ["Ti", "8f", 0.2079, 0.0822, 0.7653], ["O", "8f", 0.1172, 0.4206, 0.1428], ["O", "8f", 0.1463, 0.2384, 0.6946], ["O", "8f", 0.1525, 0.0164, 0.0041]], "relaxed_in": "r²SCAN", "starting_structure": "a calculated one from the Alexandria database"}, "ground_state": {"method": "r²SCAN", "program": "dft", "energy_above_hull_meV_per_atom": 95, "band_gap_eV": 4.59, "magnetic_order": "none"}, "notes_on_the_results": {"notes": ["Spin–orbit coupling doesn't change the gap in r²SCAN on this structure, and so is taken not to change HSE06's.", "The remaining notes are on the crystal's structure and ground state.", "The crystal lies 95 meV per atom above another structure of this formula, one from our own calculations in space group P4/mmm."], "on_the_method": {"known_error": "In our tests on 35 oxides of early transition metals to which it gave over 4 eV, HSE06's gap was always wider than the measured one, mostly an edge of absorption, by 1.0 eV on average."}}, "run_times": {"this_property": ["HSE06 single point with band energies (20 atoms, 18 k-points, bands at 6 k-points): 11 s on 16 vCPUs (AMD EPYC).", "r²SCAN+SOC single point with band energies (20 atoms, 30 k-points, with a search for the band edges over many further k-points): 42 s on 16 vCPUs (Intel Xeon).", "Together these used 14 vCPU-minutes.", "Of these, the runs added for a study of the band edges with spin–orbit coupling (methods run: r²SCAN+SOC) used 11 vCPU-minutes.", "A calculation may also rest on runs that weren't added for it."]}}